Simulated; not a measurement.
{"formula": "Ti2Rh6B", "space_group": "Fm-3m", "property": "surface energy and work function", "of": {"face": "(1 1 0)", "termination": "2 Rh, with Ti2Rh2B at 1.43 Å beneath it as cut"}, "method": {"name": "r²SCAN on a slab", "program": "dft", "known_error": "In our r²SCAN tests, work functions were 0.2 eV too low on average and up to 0.7 (37 faces of 16 crystals), and five elements' mean surface energies within 21% of measurement; compounds' are untested."}, "notes": ["The surface stress is rough: in our test on one face of a metal, it went from 0.8 to 1.9 N/m with the mesh and the thickness.", "The cut isn't flat, but goes round some atoms.", "The cut breaks 27.6 Rh–Rh (2.68 Å) and 27.6 Ti–Rh (2.77 Å) bonds per nm², for the two new faces together.", "The slab is bare and stoichiometric. A learned potential (PET-OMat) chose its cut and starting positions, from which r²SCAN relaxed it. A reconstruction may have been missed, and no other thickness was tried."], "values": {"surface_energy_J_per_m2": 2.75, "work_function_eV": 4.15, "tensile_surface_stress_averaged_over_directions_N_per_m": 0.7, "outer_atoms_move_out_from_slab_middle_A": {"Rh": -0.14}}, "structure": {"cell": {"a": 7.835}, "sites": [["Ti", "8c", 0.25, 0.25, 0.25], ["Rh", "24e", 0.2582, 0, 0], ["B", "4a", 0, 0, 0]], "relaxed_in": "r²SCAN", "starting_structure": "a calculated one from the Materials Project", "slab": {"atoms": 36, "thickness_A": 11.1, "surface_cell": {"a": 5.54, "b": 7.84, "gamma": 90.0}}}, "ground_state": {"method": "r²SCAN", "program": "dft", "energy_above_hull_meV_per_atom": 0, "magnetic_order": "none"}, "notes_on_the_results": {"notes": ["Another cut of this face gives 2.61 J/m²."]}, "run_times": {"this_property": ["The learned potential PET-OMat, first guess at the structure, which DFT may not use (9 atoms): 9 s on 4 vCPUs (Intel Xeon).", "The learned potential PET-OMat, screening and relaxations of candidate slabs, 3 runs (at most 112 atoms): from 27 s (1 face) to 63 s (7 faces) on 16 vCPUs (Intel Xeon), summing to 2.2 min.", "r²SCAN relaxation in a fixed cell, 3 runs (cell with vacuum): from 27 s (27 atoms, 49 k-points, 5 steps) to 3.9 min (36 atoms, 35 k-points, 6 steps) on 4 vCPUs, summing to 5.9 min.", "r²SCAN single point, 6 runs: from 47 s (27 atoms, 100 k-points, cell with vacuum) to 2.5 min (9 atoms, 1,680 k-points) on 4 vCPUs, summing to 8.1 min.", "r²SCAN relaxation in a fixed cell (36 atoms, 35 k-points, cell with vacuum, 5 steps): 51 s on 16 vCPUs (Intel Xeon).", "r²SCAN single point (36 atoms, 70 k-points, cell with vacuum): 37 s on 16 vCPUs (Intel Xeon).", "Together these used 1.9 vCPU-hours.", "These runs were for 4 cuts of its faces together."]}}